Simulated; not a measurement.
{"formula": "Li2Te", "space_group": "Fm-3m", "property": "the cohesive energy", "method": {"name": "diffusion Monte Carlo on cohesion, starting from the crystal as relaxed in r²SCAN", "program": "QMCPACK 4.4.0; Quantum ESPRESSO 7.5", "as_run": ["QMCPACK calculated the energy by diffusion Monte Carlo, with the nodes of LDA's orbitals, for the structure that r²SCAN relaxed, and moved no atom."], "by_quantity": ["cohesive energy: diffusion Monte Carlo"], "in_general": "Fixed-node diffusion Monte Carlo on LDA's orbitals with ccECP pseudopotentials, extrapolated from two supercells and two time steps, without vibrations or spin–orbit coupling. In our tests this set-up missed twelve simple crystals' measurements without zero-point energy (Goldzak et al., 2022) by 0.05 eV per atom on average and 0.12 at most. r²SCAN's average was 0.06. This set-up missed some compounds of Ti or later groups' metals by up to 0.8. Quantum ESPRESSO gives the crystal's orbitals and size corrections, and QMCPACK its energy. The free atoms are QMCPACK's on PySCF's orbitals, or PySCF's alone for H, Li, Be, Na and Mg. Our own scripts extrapolate the energies.", "caveats": ["Spin–orbit coupling, which is left out, lowers the free atoms by about 0.09 eV per atom, by measured or calculated levels, so the cohesive energy of Li₂Te is too high by up to about that much, here and in a functional alike.", "The error is that of the walks' statistics and of the extrapolation from two supercells to an endless crystal, with an allowance for the fixed nodes and the pseudopotentials. That allowance, 0.06 eV per atom, mostly cancels between two forms of one formula. But a run scatters by about 0.02, or about its statistical error where that is larger, and such scatter doesn't cancel."]}, "notes": ["QMCPACK calculated the energy by diffusion Monte Carlo, with the nodes of LDA's orbitals, for the structure that r²SCAN relaxed, and moved no atom.", "The error is that of the walks' statistics and of the extrapolation from two supercells to an endless crystal, with an allowance for the fixed nodes and the pseudopotentials. That allowance, 0.06 eV per atom, mostly cancels between two forms of one formula. But a run scatters by about 0.02, or about its statistical error where that is larger, and such scatter doesn't cancel. The statistical error is a chosen aim, which longer walks would lower."], "values": {"cohesive_energy_by_diffusion_Monte_Carlo_in_eV_per_atom": 3.11, "correction_by_diffusion_Monte_Carlo_to_the_cohesive_energy_in_eV_per_atom": 0.11}, "structure": {"cell": {"a": 6.512}, "sites": [["Li", "8c", 0.25, 0.25, 0.25], ["Te", "4a", 0, 0, 0]], "relaxed_in": "r²SCAN", "starting_structure": "a measured one from the Crystallography Open Database"}, "notes_on_the_results": {"notes": ["Cohesive energy by diffusion Monte Carlo: 3.11 ± 0.07 eV per atom, from free atoms with the same pseudopotentials, without zero-point motion.", "r²SCAN itself gives 3.00 eV per atom, so the correction by diffusion Monte Carlo is 0.11 ± 0.07.", "The walks were in supercells of 24 and 90 atoms at a time step of 0.025 Ha⁻¹, and in the smaller at 0.05 too. Their cohesive energies were first corrected in LDA, by +0.006 and −0.005 eV per atom for their k-points, and by −0.175 and −0.047 for their size, after Kwee, Zhang and Krakauer (2008). The extrapolation to an endless crystal then changes the larger's by +0.001, and that to no time step by −0.010. The walks' statistics alone give an error of 0.008. Spin–orbit coupling, which is left out, lowers the free atoms by about 0.09 eV per atom, by measured or calculated levels, so the cohesive energy of Li₂Te is too high by up to about that much, here and in a functional alike."], "on_the_method": {"uncertainty_of_the_calculation": {"cohesive energy": "0.07 eV per atom"}}}, "run_times": {"this_calculation": ["Quantum ESPRESSO, LDA ground states without and with the KZK finite-size correction (3 atoms, 6×6×6 k-mesh, 100 Ry cutoff): 6 s on 16 vCPUs (AMD EPYC)."]}}